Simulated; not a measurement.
{"formula": "CaYMo2O6", "space_group": "Pm", "property": "band gap", "method": {"name": "HSE06, without phonons or spin–orbit coupling", "program": "dft", "known_error": "In our one test on a magnet of a 4d or 5d metal HSE06's gap was about 2 eV wider than the measured one, and in 44 magnetic insulators of 3d metals it missed by 0.7 eV on average."}, "notes": ["Whether the gap is direct is judged in the zone of the magnetic cell, which is twice as large as the crystal's primitive cell and folds its bands.", "An atomic sphere holds only a third to three quarters of a 4d or 5d ion's spin.", "The remaining notes are on the crystal's structure and ground state.", "The gap in r²SCAN+U may be too narrow, but a U on Mo or W can also open a gap in a crystal that is really a metal.", "r²SCAN+U can choose the wrong magnetic order, or give one to a crystal that really has none.", "With a U, an order of the d orbitals can distort a crystal far more than it really does."], "caution": "Some of these results are doubtful; see the notes after them.", "values": {"band_gap_eV": 1.36, "gap_type": "indirect", "least_direct_gap_eV": 1.47, "sizes_of_the_largest_moments_within_atomic_spheres_μB": {"Mo": 1.6}}, "structure": {"cell": {"a": 5.418, "b": 7.955, "c": 5.687, "beta": 90.24}, "sites": [["Ca", "1a", 0, 0, 0], ["Ca", "1b", 0.4931, 0.5, 0.3889], ["Y", "1a", 0.4616, 0, 0.5109], ["Y", "1b", 0.9684, 0.5, 0.8826], ["Mo", "2c", 0.4854, 0.2487, 0.949], ["Mo", "2c", 0.9805, 0.2505, 0.4428], ["O", "1a", 0.5961, 0, 0.8878], ["O", "1a", 0.8537, 0, 0.3949], ["O", "1b", 0.0931, 0.5, 0.5018], ["O", "1b", 0.3596, 0.5, 0.9956], ["O", "2c", 0.1789, 0.1897, 0.7335], ["O", "2c", 0.2909, 0.1891, 0.2611], ["O", "2c", 0.6964, 0.3131, 0.649], ["O", "2c", 0.8063, 0.3132, 0.1453]], "relaxed_in": "r²SCAN+U (U = 2.7 eV on Mo)", "starting_structure": "a guess, made by putting other elements into another crystal's structure, and relaxing or resizing it with learned potentials"}, "ground_state": {"method": "r²SCAN+U", "program": "dft", "energy_above_hull_meV_per_atom": 9, "band_gap_eV": 1.25, "magnetic_order": "antiferromagnetic"}, "notes_on_the_results": {"notes": ["HSE06 can hold up moments and open a false gap in a compound of a 4d or 5d metal that is really a metal, as many ruthenates and molybdates are.", "The remaining notes are on the crystal's structure and ground state.", "The crystal's relaxation began in space group Pmn2_1 with 20 atoms in the primitive cell, and didn't keep that symmetry.", "Against the structure on which the magnetic orders were first compared, the lowest one's relaxation shifts atoms by up to 0.07 Å."]}, "run_times": {"this_property": ["HSE06 single point with band energies, 2 runs (40 atoms, 18 k-points, bands at 7 k-points, spin-polarised): 2.2 min each on 32 vCPUs (Intel Xeon).", "PBEsol+U single point, 2 runs (40 atoms, 6 k-points, spin-polarised): 20 to 36 s each on 4 vCPUs (Intel Xeon).", "PBEsol+U search for the lowest filling of the orbitals (40 atoms, 6 k-points, spin-polarised, light settings): 3.8 min on 4 vCPUs (Intel Xeon).", "Together these used 2.7 vCPU-hours."]}}